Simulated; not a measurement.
{"formula": "RbCaPS4", "space_group": "P2_1/m", "property": "Bader charges", "method": {"name": "r²SCAN+rVV10, with Bader's analysis of the density", "program": "our DFT code", "known_error": "In our tests on over 100 crystals, our DFT code's and VASP's mean charges of an element differed by 0.01 e in the median, and by about 0.3 e at most, in perchlorates, where our DFT code's match a calculation with all the electrons."}, "notes": ["A Bader charge is not an oxidation state: in a salt it's usually smaller, and in an alloy it also counts how the atoms share the space.", "Our own script averages the atoms' charges, and gives any maximum of the density on a bond between two like atoms of a non-metal or metalloid to those atoms.", "The remaining notes are on the crystal's structure and ground state.", "The gap in r²SCAN+rVV10 is typically 20 to 30% too narrow, by our tests."], "values": {"mean_charges_e": {"Rb": 0.84, "Ca": 1.55, "P": 1.62, "S": -1.0}, "mean_basin_volumes_Å3": {"Rb": 27.9, "Ca": 13.6, "P": 9.8, "S": 31.5}}, "structure": {"cell": {"a": 6.402, "b": 6.63, "c": 8.823, "beta": 108.35}, "sites": [["Rb", "2e", 0.2222, 0.25, 0.4311], ["Ca", "2e", 0.2673, 0.25, 0.9528], ["P", "2e", 0.703, 0.25, 0.821], ["S", "2e", 0.8904, 0.25, 0.0556], ["S", "2e", 0.8928, 0.25, 0.674], ["S", "4f", 0.5014, 0.5044, 0.2204]], "relaxed_in": "r²SCAN+rVV10", "starting_structure": "a calculated one from the Alexandria database"}, "ground_state": {"method": "r²SCAN+rVV10", "program": "our DFT code", "energy_above_hull_meV_per_atom": 0, "magnetic_order": "none"}, "run_times": {"this_property": ["Our DFT code, r²SCAN+rVV10 single point with Bader charges (14 atoms, 120 k-points): 17 s on 16 vCPUs (Intel Xeon)."]}}